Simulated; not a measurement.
{"material": "amorphous Ge₄₉Sb₇Se₂₂Te₂₂", "family": "selector and phase-change alloys", "design": {"base": "Ge", "second": "Te", "second_percent": 22, "third": "Se", "third_percent": 22, "fourth": "Sb", "fourth_percent": 7}, "nominal_atomic_percent": {"Ge": 49.0, "Sb": 7.0, "Se": 22.0, "Te": 22.0}, "method": "One cell of this glass, which learned potentials quenched from the melt and DFT then relaxed. One cell's values scatter about the glass's. The melts were cooled under a load, which was chosen to bring six trial glasses near their measured densities. So fast a quench leaves more disorder than a real glass has, and the composition may really crystallise or unmix. VASP then calculated the cells in r²SCAN+rVV10 at one k-point, without spin. A cell counts as relaxed if no force is over 0.15 eV/Å. A learned potential proposes how the ions follow a strain or a field, and directions in which it slides are pinned. That can leave one cell's modulus a fifth too high. The moduli are Voigt's averages, an upper bound. Neighbours are counted within 0.4 Å of the sum of their covalent radii but not across four-membered rings, and their means are over the atoms. The mean bond length averages each kind of bond's median. The formation energy is from the elements' crystals and molecules, whose runs had their own cutoff and k-meshes, with no correction. The electrons' responses are plain r²SCAN's. The spectrum is of independent electrons on a finer mesh, with the empty bands raised by HSE06's shift. Tauc's line is fitted where α is 100,000 to 400,000 per cm. The index is at 1550 nm, from that spectrum alone. The index leaves out the defects' absorption, below the Tauc gap or under 0.25 eV in r²SCAN. A nearly gapless cell's index can be a fifth from the others'.", "check_against_measurements": {"summary": "Against measurements on chalcogenide films and glasses, this method's mean error, and its root-mean-square error in a change, were: density 3% low and 4% (32 cases, and 1 with no value); Young's modulus 14% low and 20% (32 cases); index 7% high and 11% (18 cases); dielectric constant κ 4% high and 24% (8 cases, and 2 with no value); Tauc gap 22% low and 29% (27 cases). Over amorphous materials of all sorts, they were 1% high and 2% for 50 bond lengths, and 1% high and 13% for 53 coordination numbers. Between like materials the Tauc gap did no better than predicting no change. There were too few cases to judge dielectric constant κ. No formation energy or thermal conductivity was compared.", "properties": {"density": {"bar": "met", "least_change_taken_as_resolved": "10%"}, "Young's modulus": {"bar": "missed, with an error in a change of 20%, against a bar of 13% and 44% for predicting no change", "least_change_taken_as_resolved": "22%"}, "refractive index": {"bar": "missed, with an error in a change of 11%, against a bar of 3.5% and 22% for predicting no change", "least_change_taken_as_resolved": "13%"}, "mean bond length": {"bar": "missed, with an error in a change of 2.7% among films, against a bar of 2% and 22% for predicting no change", "least_change_taken_as_resolved": "4%"}, "mean coordination number": {"bar": "missed, with an error in a change of 13% (15% among films), against a bar of 10% and 69% for predicting no change", "least_change_taken_as_resolved": "17%"}}, "failed": {"Tauc gap, between like materials": "an error in a change of 29%, against a bar of 9% and 24% for predicting no change"}}, "atoms_in_the_cell": {"Ge": 49, "Sb": 6, "Se": 22, "Te": 22}, "density_g_per_cm3": 5.288, "youngs_modulus_gpa": 34.15, "mean_coordination": 3.071, "mean_bond_length_angstrom": 2.613, "formation_energy_ev_per_atom": 0.013, "bulk_modulus_gpa": 25.587, "shear_modulus_gpa": 13.366, "failures": [], "structure_from_the_learned_potential": {"cubic_cell_side_angstrom": 14.078, "positions_angstrom": {"Ge": [[11.581, 6.47, 0.576], [2.648, 1.501, 11.18], [0.371, 11.664, 12.779], [1.604, 11.59, 5.085], [12.147, 4.538, 7.635], [12.481, 3.132, 1.513], [13.208, 4.268, 11.853], [11.284, 2.242, 8.434], [3.031, 0.201, 7.432], [5.013, 11.902, 11.38], [6.748, 10.603, 6.275], [0.024, 7.611, 9.472], [11.09, 5.669, 3.673], [10.397, 5.508, 6.135], [11.05, 2.182, 4.564], [12.442, 8.8, 8.032], [13.447, 5.272, 9.608], [3.972, 4.63, 6.302], [7.496, 9.834, 2.116], [6.972, 2.815, 8.594], [10.153, 14.065, 8.941], [9.195, 7.522, 6.988], [13.566, 9.402, 2.01], [4.383, 0.305, 1.936], [12.274, 11.2, 7.387], [0.53, 1.48, 6.744], [0.611, 6.525, 5.369], [6.836, 8.492, 0.186], [0.481, 10.592, 10.505], [3.345, 1.652, 3.819], [11.278, 11.485, 1.097], [8.94, 9.61, 5.626], [0.422, 7.218, 2.889], [0.759, 1.591, 9.443], [7.948, 1.801, 12.034], [4.984, 7.696, 11.131], [0.193, 4.051, 6.374], [9.667, 4.777, 13.769], [6.693, 6.919, 7.009], [8.801, 11.8, 1.468], [9.254, 1.448, 1.663], [9.036, 11.81, 11.863], [4.076, 8.924, 9.146], [10.494, 11.672, 5.561], [2.812, 3.998, 1.18], [7.13, 3.251, 4.399], [4.794, 3.113, 11.9], [6.778, 12.32, 8.078], [5.068, 8.828, 6.807]], "Sb": [[3.209, 6.517, 0.267], [7.596, 7.115, 10.827], [6.091, 12.617, 4.577], [7.213, 4.792, 12.452], [2.461, 8.61, 5.723], [1.702, 13.955, 1.313]], "Se": [[8.701, 8.412, 12.842], [11.837, 9.235, 0.32], [3.726, 12.188, 6.296], [12.683, 1.993, 10.577], [12.577, 7.719, 5.852], [8.7, 13.027, 3.482], [0.052, 6.007, 0.846], [8.367, 13.917, 10.57], [7.645, 12.81, 13.754], [12.878, 3.859, 3.936], [2.208, 7.533, 8.418], [0.499, 11.88, 7.248], [3.129, 10.982, 9.917], [2.668, 3.982, 3.557], [8.663, 3.475, 10.305], [10.343, 8.088, 9.021], [11.618, 0.9, 2.435], [11.301, 5.861, 12.104], [0.362, 8.427, 11.632], [12.223, 0.82, 6.529], [8.933, 13.191, 7.033], [8.731, 8.4, 3.532]], "Te": [[6.063, 6.089, 0.871], [3.364, 5.553, 11.67], [10.325, 2.206, 13.299], [5.173, 10.78, 2.685], [12.543, 11.398, 3.4], [11.85, 12.232, 9.744], [9.077, 4.085, 2.654], [1.614, 4.081, 8.825], [5.531, 5.16, 8.643], [4.68, 9.45, 13.098], [1.529, 10.42, 0.727], [2.92, 8.065, 2.931], [12.362, 13.131, 13.447], [7.161, 10.575, 10.122], [4.563, 0.37, 9.682], [0.848, 2.423, 0.316], [2.47, 13.323, 12.687], [8.723, 3.326, 6.563], [1.068, 0.39, 4.315], [4.734, 1.928, 6.097], [4.963, 2.61, 0.547], [5.998, 5.708, 4.744]]}}, "structure_relaxed_by_dft": {"cubic_cell_side_angstrom": 14.051, "positions_angstrom": {"Ge": [[11.666, 6.565, 0.165], [2.621, 1.424, 11.428], [0.479, 11.676, 12.71], [1.614, 11.704, 5.059], [12.26, 4.446, 7.55], [12.439, 3.088, 1.481], [13.173, 4.135, 11.832], [10.939, 2.344, 8.284], [2.902, 0.397, 7.548], [5.253, 11.714, 11.421], [6.678, 10.648, 6.266], [0.045, 7.516, 9.503], [11.174, 5.698, 3.507], [10.797, 5.84, 6.038], [10.871, 2.171, 4.574], [12.457, 8.774, 8.062], [13.536, 5.139, 9.582], [3.863, 4.81, 6.366], [7.583, 9.885, 2.092], [6.945, 2.756, 8.483], [10.195, 13.999, 9.0], [9.226, 7.597, 6.909], [13.505, 9.383, 1.934], [4.29, 0.22, 2.221], [12.29, 11.156, 7.371], [0.304, 1.423, 6.83], [0.739, 6.533, 5.359], [6.866, 8.562, 0.155], [0.513, 10.592, 10.419], [3.215, 1.764, 3.908], [11.342, 11.673, 1.109], [8.891, 9.688, 5.607], [0.34, 7.196, 2.854], [0.67, 1.311, 9.592], [7.757, 1.81, 11.943], [4.982, 7.637, 11.035], [0.324, 3.949, 6.358], [9.711, 4.797, 13.726], [6.723, 6.934, 6.961], [8.839, 11.908, 1.494], [9.077, 1.593, 1.674], [9.022, 11.868, 11.954], [4.012, 8.877, 9.065], [10.463, 11.717, 5.517], [2.974, 3.793, 1.054], [7.062, 3.268, 4.401], [4.974, 2.527, 11.815], [6.729, 12.293, 8.149], [5.018, 8.84, 6.745]], "Sb": [[3.047, 6.337, 0.12], [7.583, 6.873, 10.888], [6.053, 12.658, 4.55], [7.122, 4.774, 12.748], [2.494, 8.796, 5.561], [1.695, 13.814, 1.386]], "Se": [[8.71, 8.319, 12.77], [11.687, 9.384, 0.335], [3.682, 12.438, 6.304], [12.54, 2.004, 10.601], [12.577, 7.781, 5.812], [8.662, 13.034, 3.578], [0.088, 5.876, 0.805], [8.315, 13.864, 10.587], [7.496, 12.812, 13.778], [12.779, 3.759, 3.921], [2.186, 7.434, 8.388], [0.556, 11.829, 7.284], [3.228, 10.958, 9.953], [2.732, 4.084, 3.407], [8.591, 3.395, 10.237], [10.301, 8.123, 8.99], [11.432, 0.917, 2.384], [11.203, 5.733, 11.809], [0.259, 8.466, 11.638], [11.964, 0.792, 6.47], [8.89, 13.113, 7.111], [8.712, 8.398, 3.528]], "Te": [[6.014, 6.196, 0.947], [3.416, 5.506, 11.542], [10.135, 2.193, 13.261], [5.203, 10.763, 2.65], [12.646, 11.396, 3.437], [11.861, 12.045, 9.819], [8.985, 4.23, 2.629], [1.716, 3.793, 8.845], [5.553, 5.163, 8.578], [4.672, 9.407, 13.005], [1.557, 10.331, 0.667], [2.901, 8.065, 2.854], [12.431, 13.22, 13.324], [7.325, 10.451, 10.061], [4.584, 0.42, 9.767], [0.913, 2.299, 0.284], [2.738, 13.156, 12.856], [8.702, 3.485, 6.539], [0.914, 0.544, 4.329], [4.578, 2.116, 6.159], [5.117, 2.274, 0.705], [5.945, 5.753, 4.723]]}}, "run_times": ["melt and quench on a learned NEP in LAMMPS, and an anneal on PET-MAD-S 1.6, 6 runs (99 to 101 atoms): 691 to 1,623 s each on 4 vCPUs (AMD EPYC, Intel Xeon).", "r²SCAN+rVV10 relaxation in VASP, 6 runs (99 to 101 atoms): 307 to 1,176 s each on 16 vCPUs (AMD EPYC, Intel Xeon).", "r²SCAN response to a field in VASP, 3 runs (99 to 101 atoms): 3,319 to 5,320 s each on 16 vCPUs (AMD EPYC).", "r²SCAN+rVV10 force constants in VASP, 3 runs (99 to 101 atoms): 581 to 752 s each on 16 vCPUs (AMD EPYC).", "r²SCAN+rVV10 elastic constants in VASP, 6 runs (99 to 101 atoms): 579 to 1,369 s each on 16 vCPUs (AMD EPYC, Intel Xeon).", "HSE06 levels in VASP, 4 runs (99 to 101 atoms): 213 to 296 s each on 16 vCPUs (AMD EPYC, Intel Xeon).", "r²SCAN optical spectrum in VASP, 4 runs (99 to 101 atoms): 375 to 764 s each on 16 vCPUs (AMD EPYC, Intel Xeon).", "r²SCAN response to a field in VASP, with no result: 96 s on 16 vCPUs (AMD EPYC)."]}